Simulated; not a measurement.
{"formula": "Zr3N4", "space_group": "Pnma", "property": "surface energy and band edges", "of": {"face": "(1 0 0)", "termination": "ZrN, with N at 0.89 Å beneath it as cut"}, "method": {"name": "r²SCAN on a slab, with HSE06 for the band edges that are marked so", "program": "dft", "known_error": "In our tests on ten faces, ionisation energies were on average 0.4 eV off in HSE06 and 0.8 in r²SCAN, and up to 1.1 and 1.7 too low (MgO), and seven faces' affinities 0.3 and 0.4 eV off on average, and up to 0.9 and 1.2; the surface energy is untested."}, "notes": ["The band edges are the crystal's own, and leave out the face's states in the gap.", "The cut breaks 16.9 Zr–N (2.08 to 2.73 Å) bonds per nm², for the two new faces together.", "The slab is bare and stoichiometric. A learned potential (PET-OMat) chose its cut and starting positions, from which r²SCAN relaxed it, with its middle held. A reconstruction may have been missed.", "The remaining notes are on the crystal's structure and ground state.", "The gap in r²SCAN is typically 20 to 30% too narrow, by our tests."], "values": {"surface_energy_J_per_m2": 1.77, "ionisation_energy_eV": 4.81, "electron_affinity_eV": 3.4, "ionisation_energy_hse06_eV": 5.17, "electron_affinity_hse06_eV": 3.19, "gap_at_face_eV": 1.31, "filled_surface_states_above_valence_top_eV": 0.1, "tensile_surface_stress_averaged_over_directions_N_per_m": 0.0, "outer_atoms_move_out_from_slab_middle_A": {"Zr": -0.17, "N": 0.02}}, "structure": {"cell": {"a": 9.798, "b": 3.282, "c": 10.818}, "sites": [["Zr", "4c", 0.0691, 0.25, 0.1249], ["Zr", "4c", 0.1069, 0.25, 0.5936], ["Zr", "4c", 0.2308, 0.25, 0.8529], ["N", "4c", 0.0059, 0.25, 0.7745], ["N", "4c", 0.2625, 0.25, 0.2151], ["N", "4c", 0.3568, 0.25, 0.4818], ["N", "4c", 0.397, 0.25, 0.9723]], "relaxed_in": "r²SCAN", "starting_structure": "a calculated one from the Materials Project", "slab": {"atoms": 84, "thickness_A": 29.4, "surface_cell": {"a": 3.28, "b": 10.82, "gamma": 90.0}}}, "ground_state": {"method": "r²SCAN", "program": "dft", "energy_above_hull_meV_per_atom": 0, "magnetic_order": "none"}, "run_times": {"this_property": ["The learned potential PET-OMat, first guess at the structure, which DFT may not use (28 atoms): 11 s on 4 vCPUs (AMD EPYC).", "The learned potential PET-OMat, screening and relaxations of candidate slabs, 3 runs (at most 128 atoms): from 71 s (1 face) to 7.0 min (14 faces) on 16 vCPUs (Intel Xeon), summing to 10 min.", "r²SCAN relaxation in a fixed cell, 6 runs (cell with vacuum): from 64 s (28 atoms, 10 k-points, 7 steps) to 6.6 min (84 atoms, 10 k-points, 7 steps) on 16 vCPUs (AMD EPYC), summing to 21 min.", "r²SCAN single point, 13 runs: from 6 s (28 atoms, 108 k-points) to 18 min (168 atoms, 8 k-points, cell with vacuum) on 16 vCPUs (AMD EPYC), summing to 37 min.", "r²SCAN single point, 6 runs: from 10 s (28 atoms, 42 k-points) to 51 s (56 atoms, 8 k-points, cell with vacuum) on 4 vCPUs (AMD EPYC), summing to 2.3 min.", "r²SCAN single point (168 atoms, 36 k-points, cell with vacuum): 15 min on 32 vCPUs (AMD EPYC).", "r²SCAN single point with band energies, 3 runs (bands at 23 k-points, cell with vacuum): from 3.3 min (84 atoms, 18 k-points) to 5.3 min (84 atoms, 14 k-points) on 16 vCPUs, summing to 12 min.", "r²SCAN single point with band energies, 2 runs (28 atoms, bands at 1 k-point): 13 s (48 k-points) and 29 s (24 k-points) on 4 vCPUs (AMD EPYC).", "HSE06 single point with band energies (28 atoms, 48 k-points, bands at 1 k-point): 3.1 min on 16 vCPUs (Intel Xeon).", "HSE06 single point, 3 runs (cell with vacuum): from 3.3 min (28 atoms, 10 k-points) to 48 min (56 atoms, 10 k-points) on 16 vCPUs (AMD EPYC), summing to 67 min.", "Together these used 48 vCPU-hours.", "These runs were for 5 cuts of its faces together."]}}